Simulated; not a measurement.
{"formula": "NaF", "space_group": "Fm-3m", "property": "sound speeds, the Debye temperature, and rough estimates of the thermal conductivity", "method": {"name": "Christoffel's equation for sound, starting from the crystal as relaxed in LDA", "program": "dft", "run_in": "LDA", "by_quantity": ["Debye temperature, longitudinal speed of sound, transverse speed of sound: LDA, from the elastic constants"], "in_general": "The elastic constants, from strained cells in the ground state's own method, give the speeds and the Debye temperature. Cahill's model gives the conductivity of a glass, and Slack's formula a rough one for the crystal, with no scattering calculated and the anharmonicity guessed from Poisson's ratio. In our test on 51 measured crystals, with r²SCAN's elastic constants, Slack's was typically off by a factor of 2.6, either way. The ground state's own program gives the stresses. Our own scripts fit the elastic constants to them, and apply the published formulas."}, "values": {"longitudinal_sound_speed_of_a_polycrystal_in_km/s": 6.04, "shear_sound_speed_of_a_polycrystal_in_km/s": 3.51, "Debye_mean_of_the_sound_speeds_in_km/s": 3.85, "highest_sound_speed_in_any_direction_in_km/s": 6.63, "lowest_sound_speed_in_any_direction_in_km/s": 3.09, "acoustic_impedance_of_a_polycrystal_in_MRayl": 18.5, "Debye_temperature_from_the_elastic_constants_in_K": 510, "least_lattice_thermal_conductivity_at_300_K_by_Cahill's_model_in_W/(m_K)": 1.2, "lattice_thermal_conductivity_at_300_K_by_Slack's_formula_in_W/(m_K)": 19.2}, "structure": {"cell": {"a": 4.502}, "sites": [["Na", "4a", 0, 0, 0], ["F", "4b", 0.5, 0.5, 0.5]], "relaxed_in": "LDA", "starting_structure": "a measured one from the Crystallography Open Database"}, "notes_on_the_results": {"notes": ["Sound, from the elastic constants by the DFT code's LDA: in a polycrystal 6.04 km/s lengthwise and 3.51 in shear, from a bulk modulus of 61.4 GPa, a shear modulus of 37.6 GPa and a density of 3.06 g/cm³. Its acoustic impedance is 18.5 MRayl.", "The three waves' speeds in km/s are 6.63, 3.09 and 3.09 along a. Over all directions they range from 3.09 to 6.63.", "Debye temperature: 510 K, from a mean speed of 3.85 km/s, which is over the single crystal's directions and weights the slowest waves most.", "Cahill's model gives 1.20 W/(m K) at 300 K for the conductivity that its lattice would have as a glass, which is roughly the least that it could have.", "Slack's formula gives 19 W/(m K) at 300 K, for 2 atoms in the primitive cell and a Grüneisen parameter of 1.48, which is only guessed from Poisson's ratio, 0.25. No scattering of phonons was calculated."]}, "run_times": {"this_calculation": ["LDA relaxation in a fixed cell for the elastic constants, 2 runs (2 atoms, 9×9×9 k-mesh, 1 step): 1 s each on 4 vCPUs (Intel Xeon)."]}}